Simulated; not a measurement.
{"material": "Pd(111) on WO₃(001) (monoclinic tungsten trioxide structure)", "family": "metal films on oxides and halides", "design": {"metal": "Pd(111)", "substrate": "WO3(001)"}, "interface": "Pd(111) on WO₃(001) (monoclinic tungsten trioxide structure)", "metal_structure": "fcc", "model": "A clean film on a clean face, at 0 K. It is strained to a common cell with at least six of its atoms to a layer, and never to a smaller one or a multiple of that, even where the two lattices match, so it usually meets the face at many different sites. The work of adhesion is the work to part them, or twice the metal's surface energy if that is less. The contact angle follows from it by the Young–Dupré equation.", "method": "r²SCAN+rVV10 with PAW at 450 eV, in the DFT code. The learned potential PET-MAD searched for the face's reconstruction and the film's placing, and DFT relaxed the lowest that it found, with the ceramic's lower half held and the film's outer layers rigid. There is no dipole correction. Each material's crystal and surface energy, and an insulator's band edges, were calculated once beforehand, and aren't among this design's timed runs.", "check_against_measurements": {"summary": "The work of adhesion was compared with published wetting, mostly read at second hand (Harding 1970, Ogino 1973, Li 1992, Gladkikh 2015, and others). Nearly all is of liquid drops, whose works were divided by 0.78, the median ratio of the liquids' measured tensions to the calculated surface energies. On 46 pairs, changes were 0.73 J/m² off, against 0.84 for predicting none, but changes of substrate alone were no better than predicting none, and Fe, Co and Ni on silica came out about 1 J/m² too low. So the least change is supported only for a change of metal. A single contact angle, fitted to all pairs, does better, at 0.60. Pairs that reacted in the laboratory were left out, though some are allowed here, such as Ti on MgO. The angle was not scored, and the height and the barrier are unchecked. Three pairs that were found later, on Y₂O₃ and BaTiO₃, were missed by 0.4 to 0.6 J/m², and leave those figures nearly as they are. Only 16 of the listed crystals were compared, so the rest are unchecked, as are films of Sb, Bi and compounds.", "properties": {"work of adhesion": {"bar": "missed, with an error in a change of 0.73 J/m² where at most 0.45 was allowed, and 73% of signs right where 80% were needed", "least_change_taken_as_resolved": "0.8 J/m²"}}, "failed": {"a work of adhesion's change between two substrates": "an error in a change of 0.68 J/m², against a bar of 0.45 and 0.60 for predicting no change"}}, "known_limit": "The work to part is the strained film's, while the metal's surface energy is the unstrained one. The contact angle, the cap on the work of adhesion and any interface energy therefore mix the two, and may be biased where the strain changes the film's area by over 5%, as it does in this cell. The size of that bias wasn't calculated.", "warnings": ["A barrier below about 1 eV may be no barrier at all, since r²SCAN's Fermi level stops near its own conduction edge, which lies up to 0.8 eV below HSE06's.", "There is no Hubbard U, and no spin unless the metal is a magnet, so electrons that pass to the oxide's cations are poorly described."], "work_of_adhesion_J_per_m2": 0.74, "work_to_part_J_per_m2": 0.74, "work_to_part_before_sides_relax_J_per_m2": 0.94, "work_to_part_by_PET_MAD_J_per_m2": 0.5, "given_back_as_sides_relax_J_per_m2": {"film": 0.03, "ceramic": 0.17}, "contact_angle_degrees": 127, "metal_surface_energy_J_per_m2": 1.89, "ceramic_surface_energy_mean_of_both_faces_J_per_m2": 0.64, "first_layer_above_highest_ceramic_atom_angstrom": 1.65, "first_layer_to_nearest_ceramic_atom": {"Pd–O": {"least_angstrom": 2.03, "mean_angstrom": 2.68, "film_atoms": 15, "film_atoms_near_the_least": 6, "near_means_within_angstrom": 0.35}, "Pd–W": {"least_angstrom": 3.57, "mean_angstrom": 3.96, "film_atoms": 15, "film_atoms_near_the_least": 7, "near_means_within_angstrom": 0.35}}, "in_the_top_angstrom_of_a_cell_of_the_bare_face": "2 O", "area_angstrom2": 108.2, "film_principal_strains": [0.0577, 0.0396], "angle_as_laid_between_film_shortest_in_plane_bond_and_face_shortest_repeat_degrees": 0.0, "k_mesh": [3, 3, 1], "electron_barrier_with_HSE06_edges_eV": 0.35, "ceramic_HSE06_gap_on_its_mesh_eV": 3.1, "barrier_range_over_the_middle_atoms_eV": 0.43, "barrier_definition": "The bulk's HSE06 conduction edge, lined up on the electrostatic potential at the slab's middle atoms, less the slab's r²SCAN+rVV10 Fermi level. The range is the span of those atoms' line-ups. That span is between single sites of a thin, relaxed slab, and isn't the mean's error. In 173 test designs the innermost atoms alone moved the mean by at most about 0.25 eV.", "bulk_HSE06_and_r2SCAN_edges_seconds_on_16_CPUs": 1172, "crystals": ["WO₃ is indexed in P21/c, with a = 7.277 Å, b = 7.432 Å, c = 10.402 Å, β = 132.9°, as DFT relaxed it. It started from the Crystallography Open Database's entry 2106382, which PET-MAD relaxed first."], "structure_relaxed_by_PET_MAD": {"cell_angstrom": [[7.277, 7.432, 0.0], [-7.277, 7.432, 0.0], [0.0, 0.0, 35.077]], "elements": ["O", "O", "O", "O", "O", "O", "O", "O", "O", "O", "W", "W", "W", "W", "O", "O", "O", "O", "W", "W", "W", "W", "O", "O", "O", "O", "O", "O", "O", "O", "O", "O", "O", "O", "O", "O", "O", "O", "O", "O", "O", "O", "W", "W", "W", "W", "O", "O", "O", "O", "W", "W", "W", "W", "O", "O", "O", "O", "O", "O", "O", "O", "O", "O", "O", "O", "O", "O", "O", "O", "O", "O", "O", "O", "W", "W", "W", "W", "O", "O", "O", "O", "W", "W", "W", "W", "O", "O", "O", "O", "O", "O", "O", "O", "O", "O", "O", "O", "O", "O", "O", "O", "O", "O", "O", "O", "W", "W", "W", "W", "O", "O", "O", "O", "W", "W", "W", "W", "O", "O", "O", "O", "O", "O", "O", "O", "O", "O", "Pd", "Pd", "Pd", "Pd", "Pd", "Pd", "Pd", "Pd", "Pd", "Pd", "Pd", "Pd", "Pd", "Pd", "Pd", "Pd", "Pd", "Pd", "Pd", "Pd", "Pd", "Pd", "Pd", "Pd", "Pd", "Pd", "Pd", "Pd", "Pd", "Pd", "Pd", "Pd", "Pd", "Pd", "Pd", "Pd", "Pd", "Pd", "Pd", "Pd", "Pd", "Pd", "Pd", "Pd", "Pd", "Pd", "Pd", "Pd", "Pd", "Pd", "Pd", "Pd", "Pd", "Pd", "Pd", "Pd", "Pd", "Pd", "Pd", "Pd"], "positions_angstrom": [[2.496, 3.862, 5.516], [2.496, 11.294, 5.516], [-1.732, 7.724, 5.5], [5.544, 7.724, 5.5], [-1.263, 13.036, 7.262], [-1.263, 5.604, 7.262], [-6.833, 7.631, 7.166], [0.443, 7.631, 7.166], [0.349, 3.53, 7.195], [0.349, 10.962, 7.195], [-1.361, 11.325, 7.898], [-1.361, 3.893, 7.898], [2.147, 7.356, 7.901], [-5.13, 7.356, 7.901], [-4.841, 9.203, 7.266], [2.436, 9.203, 7.266], [1.993, 5.554, 7.687], [-5.284, 5.554, 7.687], [2.249, 3.606, 7.164], [2.249, 11.038, 7.164], [-1.467, 7.596, 7.158], [5.81, 7.596, 7.158], [4.001, 7.247, 7.718], [-3.275, 7.247, 7.718], [-3.218, 11.347, 7.767], [-3.218, 3.915, 7.767], [-1.582, 9.389, 7.661], [-1.582, 1.956, 7.661], [-1.061, 11.522, 9.584], [-1.061, 4.09, 9.584], [-5.382, 7.621, 9.588], [1.895, 7.621, 9.588], [6.154, 7.292, 9.467], [-1.122, 7.292, 9.467], [1.942, 3.378, 9.484], [1.942, 10.81, 9.484], [2.492, 5.518, 11.187], [-4.784, 5.518, 11.187], [-3.168, 10.898, 11.165], [-3.168, 3.466, 11.165], [-3.206, 7.716, 11.188], [4.07, 7.716, 11.188], [2.287, 7.246, 11.736], [-4.99, 7.246, 11.736], [-1.389, 11.308, 11.767], [-1.389, 3.876, 11.767], [-1.064, 9.367, 11.24], [-1.064, 1.935, 11.24], [-1.672, 13.096, 11.728], [-1.672, 5.664, 11.728], [-1.348, 7.587, 11.164], [5.929, 7.587, 11.164], [2.243, 3.537, 11.184], [2.243, 10.969, 11.184], [0.48, 4.001, 11.773], [0.48, 11.433, 11.773], [0.415, 7.172, 11.783], [-6.862, 7.172, 11.783], [-5.231, 9.245, 11.741], [2.046, 9.245, 11.741], [2.609, 7.055, 13.41], [-4.668, 7.055, 13.41], [-1.644, 10.941, 13.427], [-1.644, 3.508, 13.427], [2.61, 3.924, 13.506], [2.61, 11.356, 13.506], [-1.642, 7.81, 13.523], [5.634, 7.81, 13.523], [-1.111, 13.024, 15.259], [-1.118, 5.584, 15.239], [-6.719, 7.632, 15.134], [0.572, 7.634, 15.13], [0.468, 3.442, 15.168], [0.467, 10.877, 15.155], [-1.311, 11.287, 15.746], [-1.315, 3.854, 15.746], [2.345, 7.262, 15.75], [-4.933, 7.262, 15.721], [-4.67, 9.187, 15.205], [2.609, 9.181, 15.212], [2.061, 5.484, 15.7], [-5.211, 5.483, 15.692], [2.323, 3.546, 15.15], [2.322, 10.973, 15.148], [-1.289, 7.591, 15.177], [5.978, 7.593, 15.18], [4.183, 7.147, 15.755], [-3.092, 7.158, 15.762], [-3.153, 11.339, 15.784], [-3.158, 3.905, 15.79], [-1.487, 9.312, 15.755], [-1.497, 1.88, 15.753], [-1.006, 11.406, 17.485], [-1.012, 3.97, 17.486], [-5.213, 7.567, 17.442], [2.116, 7.55, 17.482], [6.356, 7.266, 17.398], [-0.84, 7.219, 17.312], [2.0, 3.327, 17.354], [1.975, 10.724, 17.334], [2.522, 5.469, 19.192], [-4.756, 5.465, 19.092], [-3.107, 10.947, 19.193], [-3.112, 3.502, 19.164], [-3.044, 7.62, 18.999], [4.242, 7.578, 19.27], [2.405, 7.264, 19.622], [-4.834, 7.26, 19.54], [-1.279, 11.211, 19.63], [-1.301, 3.81, 19.639], [-1.03, 9.293, 19.238], [-1.045, 1.864, 19.338], [-1.446, 13.051, 19.629], [-1.5, 5.651, 19.584], [-1.185, 7.476, 18.972], [6.107, 7.479, 19.083], [2.302, 3.531, 19.031], [2.299, 10.958, 19.003], [0.598, 3.893, 19.75], [0.628, 11.325, 19.756], [0.502, 7.214, 19.737], [-6.73, 7.217, 19.801], [-5.045, 9.242, 19.66], [2.225, 9.236, 19.658], [2.57, 7.092, 21.367], [-4.376, 7.065, 21.218], [-1.48, 10.957, 21.368], [-1.568, 3.652, 21.381], [0.819, 7.261, 23.02], [-0.581, 4.77, 23.059], [5.227, 9.674, 23.016], [3.802, 7.287, 23.053], [-0.689, 9.66, 23.014], [-2.118, 7.21, 23.039], [-3.597, 4.745, 23.072], [2.257, 9.747, 23.052], [-2.163, 12.181, 23.064], [-3.597, 9.691, 23.07], [-5.08, 7.244, 23.123], [0.807, 12.165, 23.061], [2.268, 4.714, 23.053], [-6.454, 9.706, 23.056], [-0.62, 14.64, 23.001], [2.267, 8.026, 25.214], [0.796, 5.556, 25.189], [-0.641, 3.067, 25.222], [5.174, 8.041, 25.148], [0.795, 10.492, 25.204], [-0.631, 8.03, 25.15], [-2.098, 5.548, 25.212], [3.726, 10.498, 25.203], [-0.656, 12.986, 25.206], [-2.104, 10.495, 25.221], [-3.545, 8.025, 25.23], [2.255, 12.959, 25.222], [-3.54, 12.987, 25.196], [-5.016, 10.512, 25.215], [-6.464, 8.014, 25.204], [3.72, 8.832, 27.33], [2.265, 6.355, 27.33], [0.809, 3.878, 27.33], [-0.646, 1.4, 27.33], [2.265, 11.31, 27.33], [0.809, 8.832, 27.33], [-0.646, 6.355, 27.33], [-2.101, 3.878, 27.33], [0.809, 13.787, 27.33], [-0.646, 11.31, 27.33], [-2.101, 8.832, 27.33], [-3.557, 6.355, 27.33], [-2.101, 13.787, 27.33], [-3.557, 11.31, 27.33], [-5.012, 8.832, 27.33], [0.809, 7.181, 29.577], [-0.646, 4.703, 29.577], [5.175, 9.658, 29.577], [3.72, 7.181, 29.577], [-0.646, 9.658, 29.577], [-2.101, 7.181, 29.577], [-3.557, 4.703, 29.577], [2.265, 9.658, 29.577], [-2.101, 12.136, 29.577], [-3.557, 9.658, 29.577], [-5.012, 7.181, 29.577], [0.809, 12.136, 29.577], [2.265, 4.703, 29.577], [-6.467, 9.658, 29.577], [-0.646, 14.613, 29.577]]}, "structure_relaxed_by_DFT": {"cell_angstrom": [[7.277, 7.432, 0.0], [-7.277, 7.432, 0.0], [0.0, 0.0, 35.077]], "elements": ["O", "O", "O", "O", "O", "O", "O", "O", "O", "O", "W", "W", "W", "W", "O", "O", "O", "O", "W", "W", "W", "W", "O", "O", "O", "O", "O", "O", "O", "O", "O", "O", "O", "O", "O", "O", "O", "O", "O", "O", "O", "O", "W", "W", "W", "W", "O", "O", "O", "O", "W", "W", "W", "W", "O", "O", "O", "O", "O", "O", "O", "O", "O", "O", "O", "O", "O", "O", "O", "O", "O", "O", "O", "O", "W", "W", "W", "W", "O", "O", "O", "O", "W", "W", "W", "W", "O", "O", "O", "O", "O", "O", "O", "O", "O", "O", "O", "O", "O", "O", "O", "O", "O", "O", "O", "O", "W", "W", "W", "W", "O", "O", "O", "O", "W", "W", "W", "W", "O", "O", "O", "O", "O", "O", "O", "O", "O", "O", "Pd", "Pd", "Pd", "Pd", "Pd", "Pd", "Pd", "Pd", "Pd", "Pd", "Pd", "Pd", "Pd", "Pd", "Pd", "Pd", "Pd", "Pd", "Pd", "Pd", "Pd", "Pd", "Pd", "Pd", "Pd", "Pd", "Pd", "Pd", "Pd", "Pd", "Pd", "Pd", "Pd", "Pd", "Pd", "Pd", "Pd", "Pd", "Pd", "Pd", "Pd", "Pd", "Pd", "Pd", "Pd", "Pd", "Pd", "Pd", "Pd", "Pd", "Pd", "Pd", "Pd", "Pd", "Pd", "Pd", "Pd", "Pd", "Pd", "Pd"], "positions_angstrom": [[2.496, 3.862, 5.516], [2.496, 11.294, 5.516], [-1.732, 7.724, 5.5], [5.544, 7.724, 5.5], [-1.263, 13.036, 7.262], [-1.263, 5.604, 7.262], [-6.833, 7.631, 7.166], [0.443, 7.631, 7.166], [0.349, 3.53, 7.195], [0.349, 10.962, 7.195], [-1.361, 11.325, 7.898], [-1.361, 3.893, 7.898], [2.147, 7.356, 7.901], [-5.13, 7.356, 7.901], [-4.841, 9.203, 7.266], [2.436, 9.203, 7.266], [1.993, 5.554, 7.687], [-5.284, 5.554, 7.687], [2.249, 3.606, 7.164], [2.249, 11.038, 7.164], [-1.467, 7.596, 7.158], [5.81, 7.596, 7.158], [4.001, 7.247, 7.718], [-3.275, 7.247, 7.718], [-3.218, 11.347, 7.767], [-3.218, 3.915, 7.767], [-1.582, 9.389, 7.661], [-1.582, 1.956, 7.661], [-1.061, 11.522, 9.584], [-1.061, 4.09, 9.584], [-5.382, 7.621, 9.588], [1.895, 7.621, 9.588], [6.154, 7.292, 9.467], [-1.122, 7.292, 9.467], [1.942, 3.378, 9.484], [1.942, 10.81, 9.484], [2.492, 5.518, 11.187], [-4.784, 5.518, 11.187], [-3.168, 10.898, 11.165], [-3.168, 3.466, 11.165], [-3.206, 7.716, 11.188], [4.07, 7.716, 11.188], [2.287, 7.246, 11.736], [-4.99, 7.246, 11.736], [-1.389, 11.308, 11.767], [-1.389, 3.876, 11.767], [-1.064, 9.367, 11.24], [-1.064, 1.935, 11.24], [-1.672, 13.096, 11.728], [-1.672, 5.664, 11.728], [-1.348, 7.587, 11.164], [5.929, 7.587, 11.164], [2.243, 3.537, 11.184], [2.243, 10.969, 11.184], [0.48, 4.001, 11.773], [0.48, 11.433, 11.773], [0.415, 7.172, 11.783], [-6.862, 7.172, 11.783], [-5.231, 9.245, 11.741], [2.046, 9.245, 11.741], [2.609, 7.055, 13.41], [-4.668, 7.055, 13.41], [-1.644, 10.941, 13.427], [-1.644, 3.508, 13.427], [2.61, 3.924, 13.506], [2.61, 11.356, 13.506], [-1.642, 7.81, 13.523], [5.634, 7.81, 13.523], [-1.083, 13.037, 15.224], [-1.088, 5.6, 15.21], [-6.719, 7.682, 15.108], [0.566, 7.686, 15.115], [0.481, 3.439, 15.158], [0.479, 10.87, 15.145], [-1.285, 11.288, 15.742], [-1.287, 3.857, 15.746], [2.323, 7.292, 15.742], [-4.955, 7.29, 15.714], [-4.641, 9.204, 15.194], [2.639, 9.198, 15.196], [2.041, 5.508, 15.683], [-5.233, 5.504, 15.678], [2.348, 3.569, 15.163], [2.348, 10.995, 15.161], [-1.306, 7.587, 15.186], [5.965, 7.589, 15.187], [4.174, 7.151, 15.747], [-3.101, 7.157, 15.753], [-3.141, 11.389, 15.77], [-3.145, 3.954, 15.777], [-1.512, 9.331, 15.743], [-1.516, 1.901, 15.739], [-0.982, 11.42, 17.47], [-0.983, 3.992, 17.473], [-5.231, 7.608, 17.426], [2.092, 7.596, 17.464], [6.388, 7.265, 17.342], [-0.829, 7.226, 17.298], [2.017, 3.359, 17.332], [1.993, 10.747, 17.311], [2.538, 5.5, 19.139], [-4.731, 5.493, 19.046], [-3.101, 10.946, 19.202], [-3.098, 3.498, 19.144], [-3.034, 7.644, 18.966], [4.251, 7.619, 19.177], [2.413, 7.337, 19.609], [-4.833, 7.333, 19.527], [-1.262, 11.191, 19.639], [-1.284, 3.775, 19.652], [-1.018, 9.292, 19.258], [-1.019, 1.865, 19.316], [-1.454, 13.063, 19.581], [-1.495, 5.65, 19.568], [-1.179, 7.452, 18.97], [6.11, 7.455, 19.033], [2.316, 3.601, 19.013], [2.32, 11.026, 18.98], [0.612, 3.914, 19.757], [0.638, 11.353, 19.739], [0.518, 7.218, 19.742], [-6.725, 7.215, 19.761], [-5.048, 9.27, 19.638], [2.227, 9.273, 19.661], [2.658, 7.096, 21.325], [-4.393, 7.083, 21.193], [-1.447, 11.012, 21.381], [-1.574, 3.645, 21.386], [0.792, 7.29, 22.999], [-0.555, 4.806, 23.022], [5.239, 9.672, 23.0], [3.807, 7.321, 23.032], [-0.694, 9.665, 22.994], [-2.085, 7.228, 23.033], [-3.613, 4.765, 23.057], [2.248, 9.758, 23.039], [-2.214, 12.208, 23.03], [-3.608, 9.69, 23.057], [-5.087, 7.272, 23.089], [0.832, 12.203, 23.046], [2.256, 4.723, 23.047], [-6.456, 9.708, 23.04], [-0.635, 14.654, 23.021], [2.262, 8.027, 25.171], [0.794, 5.577, 25.158], [-0.646, 3.09, 25.178], [5.169, 8.049, 25.133], [0.791, 10.502, 25.169], [-0.633, 8.046, 25.139], [-2.094, 5.546, 25.17], [3.733, 10.499, 25.165], [-0.664, 12.982, 25.166], [-2.103, 10.511, 25.174], [-3.546, 8.02, 25.19], [2.258, 12.98, 25.192], [-3.546, 13.008, 25.161], [-5.02, 10.517, 25.187], [-6.462, 8.019, 25.177], [3.72, 8.832, 27.272], [2.264, 6.354, 27.272], [0.809, 3.877, 27.272], [-0.646, 1.4, 27.272], [2.264, 11.309, 27.272], [0.809, 8.832, 27.272], [-0.646, 6.354, 27.272], [-2.102, 3.877, 27.272], [0.809, 13.787, 27.272], [-0.646, 11.309, 27.272], [-2.102, 8.832, 27.272], [-3.557, 6.354, 27.272], [-2.102, 13.787, 27.272], [-3.557, 11.309, 27.272], [-5.012, 8.832, 27.272], [0.809, 7.18, 29.519], [-0.646, 4.703, 29.519], [5.175, 9.658, 29.519], [3.72, 7.18, 29.519], [-0.646, 9.658, 29.519], [-2.102, 7.18, 29.519], [-3.557, 4.703, 29.519], [2.264, 9.658, 29.519], [-2.102, 12.135, 29.519], [-3.557, 9.658, 29.519], [-5.012, 7.18, 29.519], [0.809, 12.135, 29.519], [2.264, 4.703, 29.519], [-6.468, 9.658, 29.519], [-0.646, 14.613, 29.519]]}, "run_times": ["search of a film's placings with PET-MAD (188 atoms): 177 s on 16 vCPUs (Intel Xeon).", "r²SCAN+rVV10 relaxation of a slab, 5 runs (60 to 188 atoms): 79 to 1,143 s each on 16 vCPUs (AMD EPYC).", "r²SCAN+rVV10 levels of a slab (188 atoms): 308 s on 16 vCPUs (AMD EPYC)."]}